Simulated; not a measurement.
{"formula": "C36H29N3O8", "space_group": "P1", "property": "electric field gradients and quadrupole couplings", "method": {"name": "r²SCAN+rVV10", "program": "dft", "known_error": "In our tests on 74 crystals, 83 quadrupole couplings of various elements lay typically 10% from the measured ones, and within 25% four times in five, though small ones can be far off."}, "notes": ["The gradients are for atoms at rest. Vzz is the tensor's principal value of largest size. A coupling is the size of eQVzz/h, for the isotope's tabulated quadrupole moment Q (Stone, IAEA, INDC(NDS)-0833, 2021). A site's number counts its element's sites in the structure's order.", "Our tests had no ²H, and no ¹⁴N in a molecule. Where water or a CH₃, NH₃ or NH₄ group turns, a measured coupling is an average, and can be far smaller."], "caution": "Some of these results are doubtful; see the notes after them.", "values": {"sites": {"C1": {"Vzz_1e21_V_per_m2": 3.32, "asymmetry": 0.93}, "C2": {"Vzz_1e21_V_per_m2": 3.42, "asymmetry": 0.95}, "C3": {"Vzz_1e21_V_per_m2": 3.38, "asymmetry": 0.63}, "C4": {"Vzz_1e21_V_per_m2": 3.22, "asymmetry": 0.46}, "C5": {"Vzz_1e21_V_per_m2": 5.31, "asymmetry": 0.13}, "C6": {"Vzz_1e21_V_per_m2": 0.94, "asymmetry": 0.81}, "C7": {"Vzz_1e21_V_per_m2": 3.24, "asymmetry": 0.83}, "C8": {"Vzz_1e21_V_per_m2": 3.65, "asymmetry": 0.07}, "C9": {"Vzz_1e21_V_per_m2": 2.26, "asymmetry": 0.6}, "C10": {"Vzz_1e21_V_per_m2": 2.5, "asymmetry": 0.65}, "C11": {"Vzz_1e21_V_per_m2": 3.07, "asymmetry": 0.12}, "C12": {"Vzz_1e21_V_per_m2": -3.92, "asymmetry": 0.02}, "C13": {"Vzz_1e21_V_per_m2": 3.27, "asymmetry": 0.82}, "C14": {"Vzz_1e21_V_per_m2": 2.07, "asymmetry": 0.18}, "C15": {"Vzz_1e21_V_per_m2": 3.61, "asymmetry": 0.08}, "C16": {"Vzz_1e21_V_per_m2": 2.81, "asymmetry": 0.16}, "C17": {"Vzz_1e21_V_per_m2": 2.81, "asymmetry": 0.04}, "C18": {"Vzz_1e21_V_per_m2": 2.99, "asymmetry": 0.16}, "C19": {"Vzz_1e21_V_per_m2": 2.99, "asymmetry": 0.11}, "C20": {"Vzz_1e21_V_per_m2": 2.17, "asymmetry": 0.69}, "C21": {"Vzz_1e21_V_per_m2": 2.9, "asymmetry": 0.12}, "C22": {"Vzz_1e21_V_per_m2": 2.37, "asymmetry": 0.56}, "C23": {"Vzz_1e21_V_per_m2": 3.0, "asymmetry": 0.12}, "C24": {"Vzz_1e21_V_per_m2": 2.81, "asymmetry": 0.05}, "C25": {"Vzz_1e21_V_per_m2": 2.98, "asymmetry": 0.11}, "C26": {"Vzz_1e21_V_per_m2": 2.93, "asymmetry": 0.12}, "C27": {"Vzz_1e21_V_per_m2": 3.6, "asymmetry": 0.08}, "C28": {"Vzz_1e21_V_per_m2": 3.18, "asymmetry": 0.03}, "C29": {"Vzz_1e21_V_per_m2": 3.23, "asymmetry": 0.78}, "C30": {"Vzz_1e21_V_per_m2": 2.55, "asymmetry": 0.62}, "C31": {"Vzz_1e21_V_per_m2": 2.33, "asymmetry": 0.61}, "C32": {"Vzz_1e21_V_per_m2": 5.05, "asymmetry": 0.12}, "C33": {"Vzz_1e21_V_per_m2": 3.58, "asymmetry": 0.09}, "C34": {"Vzz_1e21_V_per_m2": 2.69, "asymmetry": 0.22}, "C35": {"Vzz_1e21_V_per_m2": 0.95, "asymmetry": 0.84}, "C36": {"Vzz_1e21_V_per_m2": 3.23, "asymmetry": 0.82}, "H1": {"Vzz_1e21_V_per_m2": 2.74, "asymmetry": 0.1, "isotope": "2H", "quadrupole_coupling_size_MHz": 0.189, "highest_NQR_line_MHz": 0.147}, "H2": {"Vzz_1e21_V_per_m2": 2.78, "asymmetry": 0.02, "isotope": "2H", "quadrupole_coupling_size_MHz": 0.192, "highest_NQR_line_MHz": 0.145}, "H3": {"Vzz_1e21_V_per_m2": 2.62, "asymmetry": 0.05, "isotope": "2H", "quadrupole_coupling_size_MHz": 0.181, "highest_NQR_line_MHz": 0.138}, "H4": {"Vzz_1e21_V_per_m2": 2.49, "asymmetry": 0.05, "isotope": "2H", "quadrupole_coupling_size_MHz": 0.172, "highest_NQR_line_MHz": 0.131}, "H5": {"Vzz_1e21_V_per_m2": 2.74, "asymmetry": 0.1, "isotope": "2H", "quadrupole_coupling_size_MHz": 0.189, "highest_NQR_line_MHz": 0.147}, "H6": {"Vzz_1e21_V_per_m2": 2.73, "asymmetry": 0.03, "isotope": "2H", "quadrupole_coupling_size_MHz": 0.189, "highest_NQR_line_MHz": 0.143}, "H7": {"Vzz_1e21_V_per_m2": 2.9, "asymmetry": 0.04, "isotope": "2H", "quadrupole_coupling_size_MHz": 0.2, "highest_NQR_line_MHz": 0.152}, "H8": {"Vzz_1e21_V_per_m2": 2.82, "asymmetry": 0.07, "isotope": "2H", "quadrupole_coupling_size_MHz": 0.195, "highest_NQR_line_MHz": 0.149}, "H9": {"Vzz_1e21_V_per_m2": 2.7, "asymmetry": 0.05, "isotope": "2H", "quadrupole_coupling_size_MHz": 0.186, "highest_NQR_line_MHz": 0.142}, "H10": {"Vzz_1e21_V_per_m2": 2.72, "asymmetry": 0.05, "isotope": "2H", "quadrupole_coupling_size_MHz": 0.188, "highest_NQR_line_MHz": 0.143}, "H11": {"Vzz_1e21_V_per_m2": 2.9, "asymmetry": 0.06, "isotope": "2H", "quadrupole_coupling_size_MHz": 0.201, "highest_NQR_line_MHz": 0.153}, "H12": {"Vzz_1e21_V_per_m2": 2.89, "asymmetry": 0.04, "isotope": "2H", "quadrupole_coupling_size_MHz": 0.2, "highest_NQR_line_MHz": 0.152}, "H13": {"Vzz_1e21_V_per_m2": 2.87, "asymmetry": 0.06, "isotope": "2H", "quadrupole_coupling_size_MHz": 0.198, "highest_NQR_line_MHz": 0.152}, "H14": {"Vzz_1e21_V_per_m2": 2.92, "asymmetry": 0.06, "isotope": "2H", "quadrupole_coupling_size_MHz": 0.202, "highest_NQR_line_MHz": 0.154}, "H15": {"Vzz_1e21_V_per_m2": 2.86, "asymmetry": 0.06, "isotope": "2H", "quadrupole_coupling_size_MHz": 0.197, "highest_NQR_line_MHz": 0.151}, "H16": {"Vzz_1e21_V_per_m2": 2.71, "asymmetry": 0.06, "isotope": "2H", "quadrupole_coupling_size_MHz": 0.188, "highest_NQR_line_MHz": 0.143}, "H17": {"Vzz_1e21_V_per_m2": 2.82, "asymmetry": 0.08, "isotope": "2H", "quadrupole_coupling_size_MHz": 0.195, "highest_NQR_line_MHz": 0.15}, "H18": {"Vzz_1e21_V_per_m2": 2.92, "asymmetry": 0.04, "isotope": "2H", "quadrupole_coupling_size_MHz": 0.201, "highest_NQR_line_MHz": 0.153}, "H19": {"Vzz_1e21_V_per_m2": 2.78, "asymmetry": 0.09, "isotope": "2H", "quadrupole_coupling_size_MHz": 0.192, "highest_NQR_line_MHz": 0.148}, "H20": {"Vzz_1e21_V_per_m2": 2.83, "asymmetry": 0.06, "isotope": "2H", "quadrupole_coupling_size_MHz": 0.196, "highest_NQR_line_MHz": 0.149}, "H21": {"Vzz_1e21_V_per_m2": 2.76, "asymmetry": 0.09, "isotope": "2H", "quadrupole_coupling_size_MHz": 0.191, "highest_NQR_line_MHz": 0.148}, "H22": {"Vzz_1e21_V_per_m2": 2.9, "asymmetry": 0.06, "isotope": "2H", "quadrupole_coupling_size_MHz": 0.2, "highest_NQR_line_MHz": 0.153}, "H23": {"Vzz_1e21_V_per_m2": 2.8, "asymmetry": 0.06, "isotope": "2H", "quadrupole_coupling_size_MHz": 0.194, "highest_NQR_line_MHz": 0.148}, "H24": {"Vzz_1e21_V_per_m2": 2.79, "asymmetry": 0.03, "isotope": "2H", "quadrupole_coupling_size_MHz": 0.193, "highest_NQR_line_MHz": 0.146}, "H25": {"Vzz_1e21_V_per_m2": 2.82, "asymmetry": 0.09, "isotope": "2H", "quadrupole_coupling_size_MHz": 0.195, "highest_NQR_line_MHz": 0.151}, "H26": {"Vzz_1e21_V_per_m2": 2.91, "asymmetry": 0.04, "isotope": "2H", "quadrupole_coupling_size_MHz": 0.201, "highest_NQR_line_MHz": 0.153}, "H27": {"Vzz_1e21_V_per_m2": 2.87, "asymmetry": 0.06, "isotope": "2H", "quadrupole_coupling_size_MHz": 0.198, "highest_NQR_line_MHz": 0.152}, "H28": {"Vzz_1e21_V_per_m2": 2.73, "asymmetry": 0.03, "isotope": "2H", "quadrupole_coupling_size_MHz": 0.189, "highest_NQR_line_MHz": 0.143}, "H29": {"Vzz_1e21_V_per_m2": 2.79, "asymmetry": 0.11, "isotope": "2H", "quadrupole_coupling_size_MHz": 0.193, "highest_NQR_line_MHz": 0.15}, "O1": {"Vzz_1e21_V_per_m2": -14.8, "asymmetry": 0.05, "isotope": "17O", "quadrupole_coupling_size_MHz": 9.19, "highest_NQR_line_MHz": 2.76}, "O2": {"Vzz_1e21_V_per_m2": -15.4, "asymmetry": 0.02, "isotope": "17O", "quadrupole_coupling_size_MHz": 9.54, "highest_NQR_line_MHz": 2.86}, "O3": {"Vzz_1e21_V_per_m2": -15.8, "asymmetry": 0.03, "isotope": "17O", "quadrupole_coupling_size_MHz": 9.78, "highest_NQR_line_MHz": 2.93}, "O4": {"Vzz_1e21_V_per_m2": 15.4, "asymmetry": 0.39, "isotope": "17O", "quadrupole_coupling_size_MHz": 9.56, "highest_NQR_line_MHz": 2.79}, "O5": {"Vzz_1e21_V_per_m2": -15.6, "asymmetry": 0.04, "isotope": "17O", "quadrupole_coupling_size_MHz": 9.65, "highest_NQR_line_MHz": 2.89}, "O6": {"Vzz_1e21_V_per_m2": -15.5, "asymmetry": 0.02, "isotope": "17O", "quadrupole_coupling_size_MHz": 9.62, "highest_NQR_line_MHz": 2.89}, "O7": {"Vzz_1e21_V_per_m2": -14.5, "asymmetry": 0.03, "isotope": "17O", "quadrupole_coupling_size_MHz": 8.98, "highest_NQR_line_MHz": 2.69}, "O8": {"Vzz_1e21_V_per_m2": 15.6, "asymmetry": 0.39, "isotope": "17O", "quadrupole_coupling_size_MHz": 9.63, "highest_NQR_line_MHz": 2.81}, "N1": {"Vzz_1e21_V_per_m2": -7.07, "asymmetry": 0.13, "Vzz_axis": "at 90° to its shortest bond (to C)", "isotope": "14N", "quadrupole_coupling_size_MHz": 3.5, "highest_NQR_line_MHz": 2.73}, "N2": {"Vzz_1e21_V_per_m2": -7.89, "asymmetry": 0.04, "Vzz_axis": "towards a neighbouring C", "isotope": "14N", "quadrupole_coupling_size_MHz": 3.9, "highest_NQR_line_MHz": 2.96}, "N3": {"Vzz_1e21_V_per_m2": -6.99, "asymmetry": 0.09, "Vzz_axis": "at 89° to its shortest bond (to C)", "isotope": "14N", "quadrupole_coupling_size_MHz": 3.45, "highest_NQR_line_MHz": 2.67}}}, "structure": {"cell": {"a": 8.006, "b": 8.113, "c": 11.901, "alpha": 83.12, "beta": 82.37, "gamma": 68.6}, "sites": [["C", "1a", 0, 0, 0], ["C", "1a", 0.012, 0.2094, 0.3419], ["C", "1a", 0.0822, 0.2502, 0.4438], ["C", "1a", 0.0763, 0.1017, 0.9034], ["C", "1a", 0.0781, 0.7757, 0.1487], ["C", "1a", 0.1853, 0.0818, 0.5154], ["C", "1a", 0.1985, 0.8309, 0.8028], ["C", "1a", 0.3292, 0.5565, 0.7027], ["C", "1a", 0.3471, 0.7072, 0.7343], ["C", "1a", 0.358, 0.9666, 0.4541], ["C", "1a", 0.3734, 0.8041, 0.4176], ["C", "1a", 0.3885, 0.2481, 0.1899], ["C", "1a", 0.3818, 0.0195, 0.8045], ["C", "1a", 0.4319, 0.0887, 0.1323], ["C", "1a", 0.4716, 0.4351, 0.6405], ["C", "1a", 0.5059, 0.0217, 0.4336], ["C", "1a", 0.5082, 0.741, 0.7037], ["C", "1a", 0.5052, 0.5408, 0.9792], ["C", "1a", 0.5331, 0.6996, 0.3606], ["C", "1a", 0.529, 0.8935, 0.7356], ["C", "1a", 0.5604, 0.6776, 0.9996], ["C", "1a", 0.6314, 0.465, 0.6099], ["C", "1a", 0.6251, 0.3953, 0.9245], ["C", "1a", 0.6522, 0.6182, 0.6406], ["C", "1a", 0.6663, 0.9172, 0.3771], ["C", "1a", 0.6799, 0.7562, 0.3399], ["C", "1a", 0.6883, 0.9238, 0.7035], ["C", "1a", 0.7357, 0.6695, 0.9639], ["C", "1a", 0.7798, 0.3371, 0.5432], ["C", "1a", 0.8016, 0.3849, 0.8895], ["C", "1a", 0.8133, 0.6518, 0.6092], ["C", "1a", 0.8258, 0.3272, 0.1949], ["C", "1a", 0.8301, 0.8033, 0.6403], ["C", "1a", 0.8555, 0.5235, 0.9093], ["C", "1a", 0.9323, 0.2284, 0.8293], ["C", "1a", 0.9638, 0.5259, 0.5419], ["H", "1a", 0.0247, 0.6879, 0.1147], ["H", "1a", 0.0967, 0.0065, 0.5434], ["H", "1a", 0.1372, 0.179, 0.942], ["H", "1a", 0.1734, 0.3208, 0.4097], ["H", "1a", 0.1991, 0.6987, 0.1898], ["H", "1a", 0.216, 0.1268, 0.5909], ["H", "1a", 0.2041, 0.5335, 0.7273], ["H", "1a", 0.2597, 0.7593, 0.4334], ["H", "1a", 0.3513, 0.0118, 0.1749], ["H", "1a", 0.4041, 0.123, 0.0434], ["H", "1a", 0.3682, 0.5476, 0.0062], ["H", "1a", 0.4582, 0.3171, 0.6153], ["H", "1a", 0.4973, 0.1472, 0.4618], ["H", "1a", 0.4657, 0.7902, 0.0422], ["H", "1a", 0.5419, 0.5737, 0.3331], ["H", "1a", 0.575, 0.0102, 0.1347], ["H", "1a", 0.5819, 0.2891, 0.9082], ["H", "1a", 0.7015, 0.0419, 0.7286], ["H", "1a", 0.7268, 0.4542, 0.1691], ["H", "1a", 0.7808, 0.961, 0.3643], ["H", "1a", 0.7645, 0.2262, 0.2149], ["H", "1a", 0.8048, 0.6734, 0.2965], ["H", "1a", 0.7786, 0.7775, 0.9767], ["H", "1a", 0.8609, 0.1531, 0.7992], ["H", "1a", 0.9359, 0.2854, 0.128], ["H", "1a", 0.9543, 0.8273, 0.6143], ["H", "1a", 0.9913, 0.5197, 0.8806], ["H", "1a", 1.0045, 0.2759, 0.7555], ["H", "1a", 0.9771, 0.8612, 0.2073], ["O", "1a", 0.0644, 0.0657, 0.304], ["O", "1a", 0.0552, 0.8097, 0.8325], ["O", "1a", 0.1073, 0.5466, 0.5136], ["O", "1a", 0.1328, 0.883, 0.056], ["O", "1a", 0.391, 0.1548, 0.8343], ["O", "1a", 0.7708, 0.2011, 0.5146], ["O", "1a", 0.8416, 0.029, 0.0261], ["O", "1a", 0.8938, 0.3551, 0.2945], ["N", "1a", 0.2258, 0.9783, 0.8351], ["N", "1a", 0.3533, 0.3748, 0.2369], ["N", "1a", 0.936, 0.3763, 0.5124]], "relaxed_in": "r²SCAN+rVV10", "starting_structure": "a measured one from the Crystallography Open Database"}, "ground_state": {"method": "r²SCAN+rVV10", "program": "dft", "energy_above_hull_meV_per_atom": 200, "magnetic_order": "none"}, "notes_on_the_results": {"notes": ["By Löwdin's projections, N1's p orbital along the axis of Vzz holds 1.54 electrons, and the two across it 1.19 each on average; N2's p orbital along the axis of Vzz holds 1.50 electrons, and the two across it 1.12 each on average; N3's p orbital along the axis of Vzz holds 1.53 electrons, and the two across it 1.19 each on average. These counts move charge from anions to cations, so they compare only between sites with like neighbours, and to about 0.03 electron. In our tests such counts followed large changes of a gradient, but not always those of about 10%.", "Where the asymmetry is near 1, Vzz's sign and axis say little.", "The remaining notes are on the crystal's structure and ground state.", "In our tests on crystals of molecules, so narrow a gap in r²SCAN+rVV10 was typically 25 to 40% narrower than HSE06's, which may itself be too narrow."]}, "run_times": {"this_property": ["r²SCAN+rVV10 single point with electric field gradients (76 atoms, 60 k-points): 68 s on 16 vCPUs (Intel Xeon).", "r²SCAN+rVV10 single point (76 atoms, 60 k-points): 3.2 min on 16 vCPUs (Intel Xeon).", "Together these used 70 vCPU-minutes."]}}